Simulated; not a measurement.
{"formula": "GdAtCl2", "space_group": "C2/m", "property": "relaxed structure and formation energy", "method": {"name": "r²SCAN+rVV10", "program": "our DFT code", "known_error": "On layered crystals in our tests, it missed measured formation enthalpies by 0.08 eV per atom and volumes by 1.9% on average."}, "notes": ["DFT took every step of the relaxation. No distortion of lower symmetry was looked for, except any that an order of spins or orbitals brings, so the crystal may be unstable against one.", "The values with spin–orbit coupling rest on a further run, with no atom moved and the spins started along c. All the others leave it out. In our tests on six compounds, our DFT code and VASP differed by 0.01 eV per atom on average in the coupling's effect on the formation energy.", "The hull is built from a list of measured and predicted phases of these elements, in the same method. Most of those were relaxed by a learned potential and then loosely by DFT, which in a few left the potential's cell as it was.", "Our list of phases has no other structure of this formula, so none was compared.", "Nearly all the compounds of At from which the hull is built are copies of like elements' compounds, so a missing competing phase is likelier than usual.", "Spin–orbit coupling, left out unless a result names it, is strong in At. In our r²SCAN tests it raised four astatides' formation energies by 0.2 eV per At atom, lowered KAtF₄'s by as much, and narrowed the astatides' gaps by up to 0.9 eV.", "Astatine has no stable isotope, so this crystal is radioactive.", "The gap of a halide in r²SCAN+rVV10 is typically 25 to 35% too narrow, by our tests.", "With spin–orbit coupling a gap in r²SCAN+rVV10 is usually too narrow, so it needn't be nearer the real one than the gap without.", "r²SCAN+rVV10 can choose the wrong magnetic order, or give one to a crystal that really has none."], "values": {"formation_energy_eV_per_atom": -2.182, "energy_above_hull_meV_per_atom": 49, "band_gap_eV": 2.67, "gap_is_direct": true, "least_direct_gap_eV": 2.67, "density_g_per_cm3": 5.05, "volume_Å3_per_atom": 36.0, "magnetic_order": "antiferromagnetic", "kind_of_order_is_decided_in_this_method": true, "net_moment_μB_per_formula_unit": 0.0, "formation_energy_with_spin_orbit_eV_per_atom": -2.133, "band_gap_with_spin_orbit_eV": 1.99, "dimensions_of_bonding": 2, "is_polar": false, "nearest_neighbours_Å": {"Gd–Cl": 2.67, "Gd–At": 3.14}, "neighbours": {"Gd": "4 Cl (2 at 2.67 and 2 at 2.68 Å) and 2 At at 3.14 Å [GdCl₄At₂ octahedron, angles 82 to 95°]", "At": "2 Gd at 3.14 Å (91° apart)", "Cl": "2 Gd at 2.67 and 2.68 Å (98° apart)"}, "lowest_mixture_of_other_formulas": [{"formula": "GdCl3", "space_group": "P6_3/m", "share_of_atoms": 0.667, "formation_energy_eV_per_atom": -2.69, "structure_is_from": "the Materials Project"}, {"formula": "GdAt3", "space_group": "R-3", "share_of_atoms": 0.333, "formation_energy_eV_per_atom": -1.312, "structure_is_by_analogy": true}], "energy_above_that_mixture_meV_per_atom": 49}, "structure": {"cell": {"a": 6.794, "b": 13.271, "c": 6.473, "beta": 99.32}, "sites": [["Gd", "4g", 0, 0.1681, 0], ["At", "4i", 0.2291, 0, 0.2842], ["Cl", "8j", 0.2853, 0.1916, 0.7649]], "relaxed_in": "r²SCAN+rVV10", "before_relaxation": {"source": "a guess, made by putting other elements into another crystal's structure, with its cell estimated from like compounds, by learned potentials and a fit to DFT's volumes", "space_group": "C2/m", "cell": {"a": 7.172, "b": 13.246, "c": 7.074, "beta": 106.92}, "sites": [["Gd", "4g", 0, 0.172, 0], ["At", "4i", 0.2317, 0, 0.2662], ["Cl", "8j", 0.2455, 0.1927, 0.774]]}}, "notes_on_the_results": {"notes": ["Through its 4 Cl, Gd shares edges with 2 Gd. That count leaves out At.", "The strongest bonds, judged by their lengths, form layers, and the shortest contact between those is Cl–Cl at 3.72 Å.", "The formation energy is relative to ferromagnetic hcp Gd, solid At₂ (a calculated form, as the solid has never been made) and Cl₂ molecules.", "The band gap is direct, at a point near k = (0.61, 0, −0.46). The conduction bands are as low at the zone-boundary point k = (0.5, 0.5, −0.5), to within 0.01 eV. Here k is in the reciprocal axes of the conventional cell."]}, "run_times": {"relaxation_and_ground_state": ["Our DFT code, r²SCAN+rVV10 single point, 15 runs (spin-polarised): from 32 s (8 atoms, 24 k-points, light settings) to 78 s (16 atoms, 12 k-points, light settings) on 4 vCPUs (Intel Xeon), summing to 13 min.", "Our DFT code, r²SCAN+rVV10 single point, 7 runs (16 atoms, spin-polarised, light settings): from 13 s to 28 s (both of those: 12 k-points) on 16 vCPUs (Intel Xeon), summing to 2.5 min.", "Our DFT code, r²SCAN+rVV10 relaxation, unconverged (8 atoms, 30 k-points, spin-polarised, 30 steps): 4.0 min on 16 vCPUs (AMD EPYC).", "Our DFT code, r²SCAN+rVV10 relaxation, 3 runs (8 atoms, spin-polarised): from 79 s (36 k-points, 7 steps) to 11 min (135 k-points, 22 steps) on 16 vCPUs, summing to 16 min.", "Our DFT code, r²SCAN+rVV10 single point with band energies, 2 runs (8 atoms, 135 k-points, spin-polarised): 43 s (bands at 81 k-points) and 95 s (bands at 46 k-points) on 16 vCPUs.", "Our DFT code, r²SCAN+rVV10 single point with band energies (8 atoms, 3×3×3 k-mesh, bands at 12 k-points, spin-polarised): 97 s on 4 vCPUs (Intel Xeon).", "Our DFT code, r²SCAN+rVV10+SOC single point with band energies, 2 runs (8 atoms, 3×3×3 k-mesh): 2.5 min (bands at 12 k-points) and 8.0 min (with a search for the band edges over many further k-points) on 16 vCPUs (Intel Xeon).", "Together these used 10 vCPU-hours."]}}